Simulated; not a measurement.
{"formula": "CeNCl", "space_group": "P4/nmm", "property": "band gap", "method": {"name": "HSE06, without phonons or spin–orbit coupling, but for the values that name the coupling", "program": "dft", "known_error": "In our three tests on gaps that end in an empty f level, HSE06 without spin–orbit coupling lay 0 to 1.1 eV above the measured optical gap."}, "notes": ["HSE06's band edges were sought on its k-mesh, at points where the ground state's bands lie at or near their edges, and where its own levels pointed to a narrower gap. So a place that symmetry doesn't fix is usually taken from those bands, and is only rough.", "The change that spin–orbit coupling makes to the gap is from HSE06 made self-consistent with it.", "Coordinates of k are in the reciprocal axes of the conventional cell."], "structure": {"origin_choice": 2, "cell": {"a": 3.947, "c": 6.995}, "sites": [["Ce", "2c", 0.25, 0.25, 0.1642], ["N", "2a", 0.75, 0.25, 0], ["Cl", "2c", 0.25, 0.25, 0.6298]], "relaxed_in": "r²SCAN", "starting_structure": "a calculated one, made by putting other elements into a structure from the Materials Project or the Crystallography Open Database and relaxing it with the learned potential PET-OMat"}, "values": {"band_gap_eV": 2.47, "gap_type": "indirect", "valence_top_at": "near k = (0.28, 0.28, 0.17)", "conduction_bottom_at": "Γ", "least_direct_gap_eV": 2.59, "least_direct_gap_at": "Γ", "band_gap_with_spin_orbit_eV": 2.42, "valence_top_with_spin_orbit_at": "near k = (0.27, 0.27, 0)", "conduction_bottom_with_spin_orbit_at": "Z", "least_direct_gap_with_spin_orbit_eV": 2.53}, "ground_state": {"method": "r²SCAN", "program": "dft", "energy_above_hull_meV_per_atom": 0, "band_gap_eV": 1.54, "magnetic_order": "none"}, "run_times": {"this_property": ["HSE06 single point with band energies (6 atoms, 108 k-points, bands at 9 k-points): 71 s on 16 vCPUs (AMD EPYC).", "r²SCAN+SOC single point with band energies (6 atoms, 75 k-points, with a search for the band edges over many further k-points): 5 s on 16 vCPUs (AMD EPYC).", "HSE06+SOC single point with band energies (6 atoms, 108 k-points, bands at 3 k-points): 2.7 min on 16 vCPUs (AMD EPYC).", "Together these used 63 vCPU-minutes."]}}